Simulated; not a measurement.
{"formula": "LiTiO(PO4)", "space_group": "P-1", "property": "electric field gradients and quadrupole couplings", "method": {"name": "r²SCAN", "program": "dft", "known_error": "In our tests on 74 crystals, 83 quadrupole couplings of various elements lay typically 10% from the measured ones, and within 25% four times in five, though small ones can be far off."}, "notes": ["The gradients are for atoms at rest. Vzz is the tensor's principal value of largest size. A coupling is the size of eQVzz/h, for the isotope's tabulated quadrupole moment Q (Stone, IAEA, INDC(NDS)-0833, 2021). A site's number counts its element's sites in the structure's order.", "The remaining notes are on the crystal's structure and ground state.", "A real form can lie above another if it is made at high pressure or temperature. DFT can also misrank two forms, as r²SCAN puts rutile above anatase, and hcp Co above bcc.", "In a wide-gap oxide of Ti, V, Nb, Ta, Mo or W, the gap in r²SCAN is typically 0 to 15% below the measured edge of absorption, by our tests."], "caution": "Some of these results are doubtful; see the notes after them.", "values": {"sites": {"Li1": {"Vzz_1e21_V_per_m2": 0.111, "asymmetry": 0.89, "isotope": "7Li", "quadrupole_coupling_size_MHz": 0.107, "highest_NQR_line_MHz": 0.06}, "Li2": {"Vzz_1e21_V_per_m2": -0.102, "asymmetry": 0.3, "isotope": "7Li", "quadrupole_coupling_size_MHz": 0.099, "highest_NQR_line_MHz": 0.05}, "Ti1": {"Vzz_1e21_V_per_m2": -7.87, "asymmetry": 0.52, "Vzz_axis": "towards a neighbouring O", "isotope": "49Ti", "quadrupole_coupling_size_MHz": 47.0, "highest_NQR_line_MHz": 9.79}, "Ti2": {"Vzz_1e21_V_per_m2": -7.92, "asymmetry": 0.27, "Vzz_axis": "towards a neighbouring O", "isotope": "49Ti", "quadrupole_coupling_size_MHz": 47.3, "highest_NQR_line_MHz": 10.1}, "P1": {"Vzz_1e21_V_per_m2": -0.59, "asymmetry": 0.48}, "P2": {"Vzz_1e21_V_per_m2": -0.6, "asymmetry": 0.36}, "O1": {"Vzz_1e21_V_per_m2": 9.28, "asymmetry": 0.21, "isotope": "17O", "quadrupole_coupling_size_MHz": 5.74, "highest_NQR_line_MHz": 1.71}, "O2": {"Vzz_1e21_V_per_m2": 9.03, "asymmetry": 0.47, "isotope": "17O", "quadrupole_coupling_size_MHz": 5.59, "highest_NQR_line_MHz": 1.61}, "O3": {"Vzz_1e21_V_per_m2": 8.96, "asymmetry": 0.28, "isotope": "17O", "quadrupole_coupling_size_MHz": 5.54, "highest_NQR_line_MHz": 1.64}, "O4": {"Vzz_1e21_V_per_m2": 1.23, "asymmetry": 0.78, "isotope": "17O", "quadrupole_coupling_size_MHz": 0.761, "highest_NQR_line_MHz": 0.209}, "O5": {"Vzz_1e21_V_per_m2": 9.18, "asymmetry": 0.14, "isotope": "17O", "quadrupole_coupling_size_MHz": 5.68, "highest_NQR_line_MHz": 1.7}, "O6": {"Vzz_1e21_V_per_m2": 0.93, "asymmetry": 0.23, "isotope": "17O", "quadrupole_coupling_size_MHz": 0.574, "highest_NQR_line_MHz": 0.17}, "O7": {"Vzz_1e21_V_per_m2": 9.24, "asymmetry": 0.06, "isotope": "17O", "quadrupole_coupling_size_MHz": 5.72, "highest_NQR_line_MHz": 1.72}, "O8": {"Vzz_1e21_V_per_m2": 9.05, "asymmetry": 0.38, "isotope": "17O", "quadrupole_coupling_size_MHz": 5.6, "highest_NQR_line_MHz": 1.63}, "O9": {"Vzz_1e21_V_per_m2": 9.02, "asymmetry": 0.4, "isotope": "17O", "quadrupole_coupling_size_MHz": 5.58, "highest_NQR_line_MHz": 1.63}, "O10": {"Vzz_1e21_V_per_m2": 9.33, "asymmetry": 0.21, "isotope": "17O", "quadrupole_coupling_size_MHz": 5.77, "highest_NQR_line_MHz": 1.72}}}, "structure": {"cell": {"a": 6.902, "b": 7.156, "c": 7.878, "alpha": 90.61, "beta": 91.4, "gamma": 117.05}, "sites": [["Li", "2i", 0.1915, 0.1884, 0.064], ["Li", "2i", 0.2886, 0.7083, 0.436], ["Ti", "2i", 0.252, 0.9813, 0.7369], ["Ti", "2i", 0.2543, 0.4835, 0.7621], ["P", "2i", 0.2311, 0.761, 0.0943], ["P", "2i", 0.2695, 0.2476, 0.4055], ["O", "2i", 0.0533, 0.0894, 0.3207], ["O", "2i", 0.0756, 0.6554, 0.239], ["O", "2i", 0.1469, 0.8854, 0.9799], ["O", "2i", 0.2291, 0.7406, 0.6681], ["O", "2i", 0.2452, 0.4189, 0.5095], ["O", "2i", 0.2674, 0.2595, 0.8303], ["O", "2i", 0.2594, 0.5947, 0.9886], ["O", "2i", 0.361, 0.1326, 0.522], ["O", "2i", 0.4201, 0.3445, 0.2564], ["O", "2i", 0.4463, 0.9126, 0.1826]], "relaxed_in": "r²SCAN", "starting_structure": "a measured one from the Crystallography Open Database"}, "ground_state": {"method": "r²SCAN", "program": "dft", "energy_above_hull_meV_per_atom": 14, "magnetic_order": "none"}, "notes_on_the_results": {"notes": ["Where the asymmetry is near 1, Vzz's sign and axis say little.", "The remaining notes are on the crystal's structure and ground state.", "The crystal lies 14 meV per atom above another structure of this formula, a measured one (COD 1528405) in space group Pnma."]}, "run_times": {"this_property": ["r²SCAN single point with electric field gradients (32 atoms, 120 k-points): 17 s on 16 vCPUs (AMD EPYC)."]}}